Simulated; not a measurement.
{"formula": "ZnMoO4", "space_group": "P2_1/c", "property": "electronic permittivity and Born charges", "method": {"name": "HSE06 perturbation theory, with the ions held, on the structure from r²SCAN", "program": "dft", "known_error": "In our tests of HSE06 on 19 crystals without moments, the electronic permittivity was typically 2% from the measured one, and at worst 35% too low."}, "notes": ["The indices and the reflectance, at normal incidence, hold well below the gap and above the vibrations, and the polarisability is by Clausius and Mossotti's relation. A single permittivity is a mean over directions, and the single index and the reflectance follow from the mean electronic permittivity. The principal indices are listed lowest first, and the birefringence is their spread.", "Tensors have x along a and y in the plane of a and b, and a Born tensor is that of the atom at its site's listed position, with a row for each direction of the field. An element's sites are numbered in the structure's order.", "The structure's stability wasn't tested in HSE06.", "The remaining notes are on the crystal's structure and ground state.", "In a wide-gap oxide of Ti, V, Nb, Ta, Mo or W, the gap in r²SCAN is typically 0 to 15% below the measured edge of absorption, by our tests."], "caution": "The crystal's structure or ground state is in some doubt; see the notes after the results.", "structure": {"cell": {"a": 5.243, "b": 8.404, "c": 8.27, "beta": 113.31}, "sites": [["Zn", "4e", 0.0808, 0.0358, 0.3351], ["Mo", "4e", 0.3553, 0.6967, 0.5675], ["O", "4e", 0.124, 0.6359, 0.0135], ["O", "4e", 0.251, 0.5705, 0.3807], ["O", "4e", 0.3197, 0.5979, 0.7446], ["O", "4e", 0.305, 0.23, 0.3696]], "relaxed_in": "r²SCAN", "starting_structure": "a calculated one from the Alexandria database"}, "values": {"electronic_permittivity": 3.47, "refractive_index": 1.86, "principal_refractive_indices": [1.846, 1.857, 1.885], "birefringence": 0.039, "reflectance_below_the_gap": 0.091, "electronic_polarisability_Å3_per_formula_unit": 9.02, "electronic_permittivity_tensor": [[3.42, 0, -0.02], [0, 3.55, 0], [-0.02, 0, 3.44]], "born_charges_e": [{"site": "Zn", "mean": 2.78, "tensor": [[2.71, 0.12, -0.08], [-0.54, 2.91, -0.24], [-0.06, 0.31, 2.71]]}, {"site": "Mo", "mean": 4.44, "tensor": [[4.31, -0.19, -0.02], [-0.23, 4.63, -0.09], [-0.04, 0.05, 4.39]]}, {"site": "O1", "mean": -2.03, "tensor": [[-1.91, -1.24, 0.02], [-1.3, -2.78, -0.64], [-0.07, -0.65, -1.4]]}, {"site": "O2", "mean": -1.75, "tensor": [[-0.96, 0.16, -0.23], [0.13, -1.75, -1.12], [-0.14, -0.97, -2.54]]}, {"site": "O3", "mean": -1.69, "tensor": [[-1.32, -0.39, 0.92], [-0.69, -1.54, 0.94], [1.08, 0.86, -2.21]]}, {"site": "O4", "mean": -1.75, "tensor": [[-2.82, -1.07, -0.62], [-0.9, -1.46, -0.31], [-0.77, -0.58, -0.95]]}]}, "ground_state": {"method": "r²SCAN", "program": "dft", "energy_above_hull_meV_per_atom": 0, "magnetic_order": "none"}, "notes_on_the_results": {"notes": ["The remaining notes are on the crystal's structure and ground state.", "The crystal's relaxation moved far from the starting structure."]}, "run_times": {"this_property": ["HSE06 single point (24 atoms, 8 k-points): 23 s on 16 vCPUs (Intel Xeon).", "HSE06 DFPT permittivity and Born charges with their ground state (24 atoms, 8 k-points, further k-points of its own for the field's response): 58 s on 16 vCPUs (AMD EPYC).", "Together these used 22 vCPU-minutes."]}}